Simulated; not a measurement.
{"material": "amorphous SiO₂/largely crystalline HfO₂ with an oxide layer of 75% Al and 25% Ge", "family": "dipole layers between amorphous silica and largely crystalline hafnia", "design": {"dopant": "Ge", "codopant": "Al", "share": 75}, "added_cations_1e14_per_cm2": {"Al": 5.44, "Ge": 1.81}, "method": "Learned potentials made this structure. NEP89 quenched the two films, and PET-MAD relaxed them, and then, with every mass set to 25 u, melted the middle of the stack at 5000 K, held it at 3200 K for 4.5 ps, cooled it to 1400 K in 9 ps and then to 100 K, and relaxed it. r²SCAN at 500 eV (PAW, Γ point, dipole correction) then relaxed it for up to 12 steps, towards 0.12 eV/Å. Atoms tagged 0 stayed where the potentials put them, and those tagged 2 moved as one body. The undoped stacks' and crystalline oxides' values were calculated beforehand in the DFT code, with the same PAW files. A threshold shift is the vacuum step of a blank, which is the same stack with a layer of HfO₂, less this stack's.", "check_against_measurements": "This method missed its check: for six elements, differences between mean shifts were 0.32 V off, where 0.25 was allowed and predicting no change gives 0.44. That supports a large change's direction, and not its size. The other quantities are unchecked. Measured with Al alone, in other stacks: +40 mV for each 10¹⁴/cm² (Suarez-Segovia et al., IEEE Electron Device Letters), and +0.12 V for 0.56 nm of its oxide (Zheng et al., IEEE Transactions on Electron Devices, 2022). No measured shift was compared for Ge.", "limits": "There is no silicon channel, gate metal or fixed charge, and the layer was put at the interface by hand. The potentials have no explicit long-range electrostatics. PET-MAD's energies favour large dipoles more than r²SCAN's do, so it probably exaggerates differences between layers. The slab's free faces can set its gap. The melt's height is fixed by an assumed volume for each oxide, which the added thickness mostly repeats.", "note": "This is one small glass. Its step scatters from glass to glass by 0.6 to 1.2 V, depending on the layer, so only the mean of many is a prediction. A state's shares are as the DFT code divides it among the atoms, and another division would give other shares.", "zero_of_the_shifts": "The blank only adds HfO₂ to HfO₂, which should shift nothing, yet its vacuum step lies 0.26 ± 0.05 V from that of the stack with no layer, for an unknown cause. So the zero of these shifts is unsure by about that much, and those from the blank were mostly more negative than the measured ones.", "threshold_shift_of_all_cells_V": {"mean": 0.224, "standard_error": 0.083, "cells": 125, "mean_from_the_stack_with_no_layer": 0.476}, "r2SCAN": {"vacuum_step_hafnia_less_silica_eV": -0.961, "slab_gap_eV": 4.266, "highest_filled_state_shares": {"Si": 0.0, "O": 0.95, "Hf": 0.05, "Al": 0.0, "Ge": 0.0}, "lowest_empty_state_shares": {"Si": 0.04, "O": 0.56, "Hf": 0.25, "Al": 0.06, "Ge": 0.09}, "threshold_shift_V": -0.306, "largest_force_left_eV_per_angstrom": 0.072, "dopants": {"Al": {"effective_coordination_number": 3.74, "oxygen_bond_angstrom": 1.748, "share_of_its_oxygens_on_Si": 0.32, "share_of_its_oxygens_on_Hf": 0.68}, "Ge": {"effective_coordination_number": 3.96, "oxygen_bond_angstrom": 1.759, "share_of_its_oxygens_on_Si": 0.5, "share_of_its_oxygens_on_Hf": 0.38}}, "Si_O_Si_bridges": 42, "oxygens_on_one_Si": 12, "O_O_bonds": 0}, "structure_from_the_learned_potentials": {"cell_angstrom": [10.5, 10.5, 29.0], "elements": "Si O Si O O O O O O Si O O Si O O O Si O O O Si O O O Si O O O O O Si O Si Si Si Si Si Si O O O O O Si Si O O O Si O O Si O Si Si O O Si O Si O O O O Si O O O O O Si O O O O Hf O O O O Hf O O Hf O Hf Hf O O O O O Hf O Hf O Hf O Hf Hf Hf O Hf O Hf O Hf O Hf O O Hf O O Hf O Hf O O O O O O Hf Hf Hf Hf O O O O Hf O O O O O O O O O Hf O O O O Al Al Al Al O O O O O Ge O Al O O Al Ge O O O", "tags": "110101100111101110000000111110101111000111001001001010011001101110010001122221121222121211112112111212122211222112112211121112211222222211112212111111111111111111111", "positions_angstrom": [[8.714, 1.53, 14.939], [8.487, 1.602, 13.311], [9.562, 9.841, 6.693], [10.308, 9.218, 12.236], [8.583, 8.67, 6.084], [7.5, 2.199, 15.821], [2.313, 1.947, 12.297], [3.155, 3.699, 8.248], [9.185, 4.072, 5.988], [3.686, 5.54, 11.737], [2.711, 0.645, 10.005], [0.24, 0.827, 10.895], [8.033, 8.115, 9.8], [2.905, 9.26, 7.98], [3.677, 8.78, 10.421], [5.907, 3.556, 10.077], [2.603, 9.585, 9.531], [1.441, 1.63, 7.683], [7.373, 2.01, 6.167], [2.531, 6.176, 7.698], [7.741, 3.559, 6.619], [5.068, 5.57, 7.977], [2.299, 7.861, 5.757], [6.284, 1.317, 8.439], [1.675, 1.58, 10.845], [1.414, 2.942, 10.013], [8.986, 9.434, 9.985], [5.246, 5.228, 11.999], [6.852, 8.233, 10.906], [8.574, 0.166, 7.709], [6.553, 9.084, 12.252], [7.752, 3.458, 8.274], [3.602, 8.529, 12.016], [6.947, 2.537, 9.346], [6.332, 4.118, 11.569], [7.383, 1.612, 12.119], [7.122, 0.737, 7.182], [2.515, 6.272, 6.08], [0.587, 4.054, 7.703], [2.411, 9.373, 12.729], [6.31, 2.781, 12.502], [3.39, 5.452, 10.147], [2.121, 0.061, 5.779], [1.067, 1.28, 6.114], [0.924, 9.503, 13.361], [4.037, 5.784, 5.603], [10.129, 0.573, 5.78], [1.114, 9.063, 9.925], [3.575, 5.255, 8.532], [0.416, 9.106, 7.204], [7.79, 4.766, 11.656], [7.108, 8.424, 6.783], [10.348, 6.024, 12.532], [5.492, 5.781, 6.417], [1.964, 9.177, 6.654], [5.005, 8.866, 12.674], [6.712, 0.166, 11.968], [1.657, 3.068, 8.42], [7.347, 8.009, 8.343], [2.771, 4.723, 14.451], [8.943, 6.832, 10.091], [6.373, 9.893, 6.624], [3.242, 6.988, 12.276], [2.899, 4.613, 12.84], [10.376, 9.752, 10.703], [0.985, 2.749, 5.405], [1.237, 5.369, 5.532], [7.878, 1.974, 10.578], [6.233, 7.219, 6.151], [6.572, 4.59, 6.091], [0.334, 4.105, 6.102], [7.491, 8.604, 13.454], [5.922, 10.424, 14.986], [2.324, 8.09, 21.774], [0.561, 3.156, 23.589], [4.073, 6.976, 22.061], [5.819, 5.57, 21.575], [7.585, 1.638, 19.891], [5.002, 3.042, 15.055], [7.577, 0.349, 23.526], [5.842, 0.381, 19.463], [4.069, 3.16, 23.588], [0.568, 0.347, 23.532], [4.067, 1.725, 22.063], [0.518, 6.251, 19.842], [0.573, 6.973, 22.068], [9.176, 5.598, 19.35], [7.565, 3.159, 23.585], [7.545, 4.283, 19.489], [6.993, 5.323, 15.409], [7.493, 9.629, 19.813], [4.021, 4.214, 19.561], [9.315, 4.309, 23.162], [0.587, 8.363, 14.476], [5.655, 5.251, 19.42], [2.311, 0.313, 21.578], [9.194, 0.292, 19.476], [2.09, 3.264, 14.88], [7.609, 2.873, 17.996], [2.315, 4.308, 23.163], [2.433, 0.624, 19.264], [5.817, 2.841, 21.768], [9.65, 8.472, 16.317], [4.066, 5.6, 23.529], [0.563, 1.723, 22.06], [4.079, 8.408, 23.589], [7.312, 8.176, 18.383], [2.859, 6.278, 17.676], [5.818, 4.31, 23.157], [7.573, 8.409, 23.587], [5.824, 8.093, 21.766], [3.971, 7.942, 18.302], [1.308, 3.819, 18.363], [9.316, 5.569, 21.582], [2.332, 5.244, 19.368], [9.308, 1.708, 17.999], [9.326, 9.561, 23.158], [9.326, 8.091, 21.774], [4.003, 6.774, 19.965], [0.568, 1.173, 19.902], [5.516, 9.225, 18.381], [0.578, 8.406, 23.595], [3.094, 8.608, 16.38], [5.316, 1.365, 16.036], [0.36, 2.554, 17.145], [7.568, 1.725, 22.056], [5.826, 9.558, 23.158], [7.669, 6.839, 19.957], [4.127, 1.394, 19.992], [5.82, 0.316, 21.575], [7.564, 5.601, 23.535], [7.573, 6.976, 22.062], [4.07, 0.349, 23.531], [2.314, 2.837, 21.777], [9.322, 0.316, 21.571], [2.309, 5.565, 21.579], [1.423, 0.798, 17.25], [5.882, 4.048, 17.511], [5.752, 6.752, 18.069], [9.434, 6.582, 15.232], [0.567, 5.598, 23.54], [2.324, 9.558, 23.163], [6.362, 1.302, 17.789], [9.315, 2.843, 21.769], [9.129, 4.257, 17.339], [1.691, 5.947, 14.891], [2.769, 10.381, 16.42], [7.294, 9.431, 14.958], [8.468, 5.599, 16.288], [9.053, 5.862, 11.474], [2.723, 9.249, 19.156], [3.922, 0.662, 17.49], [3.316, 0.806, 14.984], [0.691, 7.666, 17.053], [4.026, 5.36, 15.302], [5.535, 4.512, 15.805], [9.302, 9.314, 18.132], [0.203, 6.616, 14.062], [10.053, 2.363, 15.341], [7.523, 8.404, 16.339], [2.106, 7.097, 16.3], [2.16, 1.686, 14.006], [0.875, 0.459, 14.087], [8.714, 6.712, 17.694], [8.836, 10.382, 15.282]]}, "structure_after_r2SCAN": {"cell_angstrom": [10.5, 10.5, 29.0], "elements": "Si O Si O O O O O O Si O O Si O O O Si O O O Si O O O Si O O O O O Si O Si Si Si Si Si Si O O O O O Si Si O O O Si O O Si O Si Si O O Si O Si O O O O Si O O O O O Si O O O O Hf O O O O Hf O O Hf O Hf Hf O O O O O Hf O Hf O Hf O Hf Hf Hf O Hf O Hf O Hf O Hf O O Hf O O Hf O Hf O O O O O O Hf Hf Hf Hf O O O O Hf O O O O O O O O O Hf O O O O Al Al Al Al O O O O O Ge O Al O O Al Ge O O O", "tags": "110101100111101110000000111110101111000111001001001010011001101110010001122221121222121211112112111212122211222112112211121112211222222211112212111111111111111111111", "positions_angstrom": [[8.562, 1.21, 14.914], [8.369, 1.37, 13.291], [9.562, 9.841, 6.693], [10.176, 9.072, 12.153], [8.583, 8.67, 6.084], [7.327, 1.841, 15.787], [2.248, 1.744, 12.296], [3.155, 3.699, 8.248], [9.185, 4.072, 5.988], [3.625, 5.404, 11.741], [2.657, 0.537, 10.007], [0.168, 0.765, 10.868], [7.943, 8.102, 9.822], [2.905, 9.26, 7.98], [3.508, 8.594, 10.422], [5.875, 3.511, 10.066], [2.517, 9.49, 9.529], [1.441, 1.63, 7.683], [7.373, 2.01, 6.167], [2.531, 6.176, 7.698], [7.741, 3.559, 6.619], [5.068, 5.57, 7.977], [2.299, 7.861, 5.757], [6.284, 1.317, 8.439], [1.622, 1.486, 10.825], [1.419, 2.874, 10.011], [8.856, 9.444, 9.988], [5.188, 5.137, 12.021], [6.685, 8.197, 10.827], [8.574, 0.166, 7.709], [6.389, 9.003, 12.198], [7.752, 3.458, 8.274], [3.457, 8.357, 12.02], [6.942, 2.522, 9.344], [6.282, 4.049, 11.57], [7.282, 1.498, 12.095], [7.122, 0.737, 7.182], [2.515, 6.272, 6.08], [0.587, 4.054, 7.703], [2.248, 9.173, 12.721], [6.268, 2.709, 12.492], [3.373, 5.42, 10.141], [2.121, 0.061, 5.779], [1.067, 1.28, 6.114], [0.751, 9.274, 13.323], [4.037, 5.784, 5.603], [10.129, 0.573, 5.78], [0.995, 9.017, 9.849], [3.575, 5.255, 8.532], [0.416, 9.106, 7.204], [7.737, 4.697, 11.624], [7.108, 8.424, 6.783], [10.342, 5.806, 12.429], [5.492, 5.781, 6.417], [1.964, 9.177, 6.654], [4.854, 8.765, 12.639], [6.525, 0.094, 11.933], [1.657, 3.068, 8.42], [7.347, 8.009, 8.343], [2.68, 4.432, 14.368], [8.87, 6.836, 10.124], [6.373, 9.893, 6.624], [3.145, 6.817, 12.334], [2.835, 4.391, 12.755], [10.276, 9.702, 10.664], [0.985, 2.749, 5.405], [1.237, 5.369, 5.532], [7.828, 1.899, 10.581], [6.233, 7.219, 6.151], [6.572, 4.59, 6.091], [0.334, 4.105, 6.102], [7.349, 8.451, 13.351], [5.717, 10.041, 15.014], [2.132, 7.568, 21.705], [0.369, 2.635, 23.52], [3.881, 6.455, 21.992], [5.627, 5.048, 21.506], [7.391, 1.153, 19.833], [4.828, 2.662, 14.963], [7.385, -0.172, 23.457], [5.658, -0.09, 19.388], [3.877, 2.639, 23.518], [0.376, -0.174, 23.463], [3.875, 1.204, 21.993], [0.33, 5.787, 19.776], [0.381, 6.452, 21.998], [8.994, 5.13, 19.266], [7.373, 2.638, 23.516], [7.356, 3.82, 19.438], [6.905, 4.884, 15.328], [7.303, 9.149, 19.729], [3.847, 3.752, 19.464], [9.124, 3.788, 23.093], [0.384, 8.094, 14.389], [5.476, 4.791, 19.343], [2.12, -0.208, 21.508], [9.0, -0.183, 19.411], [1.962, 3.003, 14.798], [7.424, 2.428, 17.947], [2.123, 3.787, 23.093], [2.256, 0.128, 19.21], [5.625, 2.319, 21.698], [9.49, 8.093, 16.234], [3.874, 5.079, 23.459], [0.371, 1.201, 21.991], [3.888, 7.887, 23.52], [7.141, 7.711, 18.29], [2.666, 5.84, 17.608], [5.626, 3.789, 23.087], [7.381, 7.888, 23.518], [5.632, 7.572, 21.696], [3.825, 7.482, 18.229], [1.138, 3.352, 18.35], [9.124, 5.048, 21.512], [2.16, 4.79, 19.307], [9.096, 1.245, 17.949], [9.134, 9.04, 23.089], [9.135, 7.569, 21.704], [3.839, 6.3, 19.886], [0.378, 0.696, 19.822], [5.346, 8.778, 18.276], [0.386, 7.884, 23.525], [2.957, 8.201, 16.319], [5.101, 1.005, 16.01], [0.177, 2.082, 17.166], [7.376, 1.204, 21.987], [5.634, 9.037, 23.088], [7.487, 6.368, 19.872], [3.942, 0.898, 19.934], [5.629, -0.205, 21.506], [7.372, 5.08, 23.465], [7.381, 6.455, 21.992], [3.878, -0.172, 23.461], [2.122, 2.316, 21.708], [9.13, -0.206, 21.502], [2.118, 5.043, 21.51], [1.218, 0.308, 17.187], [5.713, 3.62, 17.416], [5.586, 6.294, 17.98], [9.333, 6.17, 15.15], [0.375, 5.076, 23.47], [2.133, 9.037, 23.093], [6.154, 0.891, 17.742], [9.123, 2.322, 21.7], [8.986, 3.831, 17.33], [1.599, 5.655, 14.81], [2.597, 9.963, 16.357], [7.12, 9.105, 14.93], [8.376, 5.161, 16.208], [9.009, 5.767, 11.418], [2.573, 8.763, 19.101], [3.717, 0.249, 17.452], [3.127, 0.474, 14.966], [0.537, 7.311, 16.969], [3.945, 5.023, 15.226], [5.422, 4.114, 15.705], [9.118, 8.872, 18.053], [0.115, 6.318, 14.002], [9.899, 2.03, 15.355], [7.375, 7.991, 16.235], [1.954, 6.716, 16.262], [2.025, 1.412, 13.98], [0.7, 0.229, 14.036], [8.563, 6.274, 17.61], [8.659, 10.065, 15.242]]}, "run_times": ["melt and quench of 2 cells with the learned potential PET-MAD, 64 runs (165 atoms): 2,256 to 6,742 s each on 4 vCPUs (AMD EPYC, Intel Xeon).", "r²SCAN relaxation, 128 runs (165 atoms): 96 to 715 s each on 16 vCPUs (AMD EPYC, Intel Xeon).", "HSE06 single point, 4 runs (165 atoms): 383 to 537 s each on 16 vCPUs (AMD EPYC)."]}